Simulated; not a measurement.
{"series": "A molecule breaks one of a surface atom's bonds (the etchant: Cl₂; the proton's relay: none; the surface: amorphous SiO₂ with 4.1 OH per nm²; the site: 1; the atom's end groups at first: Cl; the kind of bond: one to the solid; the earlier steps' gas: HCl)", "what_changes": "the number of earlier steps on that atom", "about": "These values are gathered from the members' own records, and the series may have further members that aren't given here. A pair of members is compared in the methods that have both. The methods disagree on it if two put it in opposite orders, each by more than any stated margin, and it's otherwise too close to tell if one is within that margin. Signs are counted likewise. A percentage is null where the mean size is within the margin. Agreement between methods doesn't show that they're right.", "quantities": [{"quantity": "the adsorption energy, in eV", "methods_and_checks": ["Plane-wave PAW DFT on slabs in VASP 6.6.1, with no zero-point terms. A learned potential proposed the structures, r²SCAN+rVV10 converged them, and any other method is a single point on those. Where 17 saddles from the same search were set against experiments, mostly for small molecules on silicon and metals, r²SCAN+rVV10's energy from the gas was off by 0.38 eV on average (70% of their mean size), and too low in 16. Against seven measured activation energies of eliminations from silanes, halodisilanes and germanes in the gas, r²SCAN+rVV10 with zero-point terms was off by 0.18 eV on average (8%), and missed our mark on the changes between like reactions (0.28 eV off, or about 100% of their mean size). On those molecules ωB97M-V (7%) and CCSD(T) (5%) met our marks. The highest step of one atom's removal didn't predict the measured activation energies of eight whole etches of Si and SiO₂, and missed our mark. Three of those, all by halogens or their atoms, had a stage for which no path to a stable product was found, and the other five were off by 0.8 eV on average (about 80%). These checks, and any counts of repeated searches, are from calculations in our DFT code, another code. The quickest 26 of 28 steps that were searched afresh in both codes had the same sort of outcome, though in one a search found only a part of the path. Their r²SCAN+rVV10 barriers and other energies differed by a mean 0.018 eV (under 2%), and by at most 0.05 eV but for two reaction energies (0.13 and 0.28 eV), whose searches probably found different products. The other 2 weren't compared. RPBE has no dispersion term, so can put a state that dispersion binds, as it does a large adsorbed molecule, far too high. The methods' agreement is therefore also counted without it. A value “on a cluster” is a hybrid's on the slab, corrected to the named method on a cluster that is cut from it, and so isn't independent of that hybrid's."]}, {"quantity": "the reaction energy, in eV", "methods_and_checks": ["Plane-wave PAW DFT on slabs in VASP 6.6.1, with no zero-point terms. A learned potential proposed the structures, r²SCAN+rVV10 converged them, and any other method is a single point on those. Where 17 saddles from the same search were set against experiments, mostly for small molecules on silicon and metals, r²SCAN+rVV10's energy from the gas was off by 0.38 eV on average (70% of their mean size), and too low in 16. Against seven measured activation energies of eliminations from silanes, halodisilanes and germanes in the gas, r²SCAN+rVV10 with zero-point terms was off by 0.18 eV on average (8%), and missed our mark on the changes between like reactions (0.28 eV off, or about 100% of their mean size). On those molecules ωB97M-V (7%) and CCSD(T) (5%) met our marks. The highest step of one atom's removal didn't predict the measured activation energies of eight whole etches of Si and SiO₂, and missed our mark. Three of those, all by halogens or their atoms, had a stage for which no path to a stable product was found, and the other five were off by 0.8 eV on average (about 80%). These checks, and any counts of repeated searches, are from calculations in our DFT code, another code. The quickest 26 of 28 steps that were searched afresh in both codes had the same sort of outcome, though in one a search found only a part of the path. Their r²SCAN+rVV10 barriers and other energies differed by a mean 0.018 eV (under 2%), and by at most 0.05 eV but for two reaction energies (0.13 and 0.28 eV), whose searches probably found different products. The other 2 weren't compared. RPBE has no dispersion term, so can put a state that dispersion binds, as it does a large adsorbed molecule, far too high. The methods' agreement is therefore also counted without it. A value “on a cluster” is a hybrid's on the slab, corrected to the named method on a cluster that is cut from it, and so isn't independent of that hybrid's."], "members": [{"member": "0, (*O)₃SiCl, bond to *O (a back bond)", "note": "Its own record lists a doubt. It's to the lowest product found. The path's own is +0.35 eV in r²SCAN+rVV10, from a higher form of the surface. This value counts from a form of the surface 0.08 eV below the prepared one in r²SCAN+rVV10. ", "r²SCAN+rVV10": -0.12, "HSE06-D3(BJ)": -0.11, "rev-vdW-DF2": -0.11, "RPBE": 0.2}, {"member": "1, (*O)₂SiCl₂, bond to *O (a back bond)", "note": "Its own record lists a doubt.", "r²SCAN+rVV10": 0.94, "CCSD(T) on a cluster": 1.08, "HSE06-D3(BJ)": 0.99, "rev-vdW-DF2": 0.89, "RPBE": 1.29, "ωB97M-V on a cluster": 1.02}, {"member": "2, (*O)SiCl₃, bond to *O (a back bond)", "note": "Its own record lists a doubt. It's to the lowest product found. The path's own is +1.43 eV in r²SCAN+rVV10.", "r²SCAN+rVV10": 1.33, "HSE06-D3(BJ)": 1.39, "rev-vdW-DF2": 1.26, "RPBE": 1.0}], "agreement": {"margin": 0.03, "all methods but RPBE and CCSD(T) on a cluster and ωB97M-V on a cluster": {"on_each_member's_sign": {"agree": 3, "disagree": 0}, "on_each_pair's_order": {"agree": 3, "disagree": 0}}, "all methods": {"on_each_member's_sign": {"agree": 2, "disagree": 1}, "on_each_pair's_order": {"agree": 2, "disagree": 1}}, "HSE06-D3(BJ) against r²SCAN+rVV10": {"on_each_member's_sign": {"agree": 3, "disagree": 0}, "on_each_pair's_order": {"agree": 3, "disagree": 0}, "mean_difference": 0.04, "mean_absolute_difference_as_percent_of_the_mean_size": 5.0, "mean_absolute_difference_in_changes_between_members_as_percent_of_their_mean_size": 3.4}, "rev-vdW-DF2 against r²SCAN+rVV10": {"on_each_member's_sign": {"agree": 3, "disagree": 0}, "on_each_pair's_order": {"agree": 3, "disagree": 0}, "mean_difference": -0.0367, "mean_absolute_difference_as_percent_of_the_mean_size": 5.4, "mean_absolute_difference_in_changes_between_members_as_percent_of_their_mean_size": 5.5}, "RPBE against r²SCAN+rVV10": {"on_each_member's_sign": {"agree": 2, "disagree": 1}, "on_each_pair's_order": {"agree": 2, "disagree": 1}, "mean_difference": 0.113, "mean_absolute_difference_as_percent_of_the_mean_size": 41.8, "mean_absolute_difference_in_changes_between_members_as_percent_of_their_mean_size": 46.9}}}]}